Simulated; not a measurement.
{"formula": "MnPt3", "space_group": "Pm-3m", "property": "electric field gradients and quadrupole couplings", "method": {"name": "r²SCAN", "program": "dft", "known_error": "In our tests on 74 crystals, none a known magnet or with a U, 83 quadrupole couplings lay typically 10% from the measured ones, but small ones can be far off, and in four salts with nearly degenerate d orbitals Fe's Mössbauer splittings were mostly 1.6 to 3 times too large."}, "notes": ["The gradients are for atoms at rest. Vzz is the tensor's principal value of largest size.", "Spin–orbit coupling is left out, which can move the gradients at and beside Pt. In our tests it moved some heavy elements' by next to nothing, and Bi's in Bi₂Se₃ by over half.", "The gradients are those of the magnetic state, whose order, uneven filling of the orbitals or slight distortion can give a site a gradient or an asymmetry that the structure's symmetry forbids. Where it makes a site's atoms differ, the largest is given.", "The remaining notes are on the crystal's structure and ground state.", "r²SCAN can give a metal moments that are too large, or that the real one lacks, and can choose the wrong order."], "caution": "The crystal's structure or ground state is in some doubt; see the notes after the results.", "structure": {"cell": {"a": 3.909}, "sites": [["Mn", "1a", 0, 0, 0], ["Pt", "3c", 0, 0.5, 0.5]], "relaxed_in": "r²SCAN", "starting_structure": "a measured one from the Crystallography Open Database"}, "values": {"sites": {"Mn": {"Vzz_1e21_V_per_m2": 0.0}, "Pt": {"Vzz_1e21_V_per_m2": null}}}, "ground_state": {"method": "r²SCAN", "program": "dft", "energy_above_hull_meV_per_atom": 0, "magnetic_order": "ferromagnetic"}, "notes_on_the_results": {"notes": ["In 10²¹ V/m², Vzz comes out as −2.03 (asymmetry 0.00) at Pt. That isn't given as a value, since it's what is left of large parts that cancel, on which our codes have disagreed.", "The remaining notes are on the crystal's structure and ground state.", "Learned potentials relaxed some other structures of this formula and put them higher, and DFT didn't calculate them, so one may still be lower."]}, "run_times": {"this_property": ["r²SCAN single point with electric field gradients (4 atoms, 16,000 k-points, spin-polarised): 23 s on 16 vCPUs (AMD EPYC).", "r²SCAN single point with electric field gradients (4 atoms, 6,912 k-points, spin-polarised): 73 s on 4 vCPUs (Intel Xeon).", "Together these used 11 vCPU-minutes."]}}